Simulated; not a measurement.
{"formula": "Cs6ScS4", "space_group": "P6_3mc", "property": "Bader charges", "method": {"name": "r²SCAN+rVV10, with Bader's analysis of the density", "program": "our DFT code", "known_error": "In our tests on over 100 crystals, our DFT code's and VASP's mean charges of an element differed by 0.01 e in the median, and by about 0.3 e at most, in perchlorates, where our DFT code's match a calculation with all the electrons."}, "notes": ["Sites are numbered by element in the order of the structure's list, and are given only where an element's atoms differ by 0.05 e or more.", "A Bader charge is not an oxidation state: in a salt it's usually smaller, and in an alloy it also counts how the atoms share the space.", "Our own script averages the atoms' charges, and gives any maximum of the density on a bond between two like atoms of a non-metal or metalloid to those atoms.", "Electrons between the atoms, as in an electride, count as an atom's unless the density has a maximum there."], "caution": "The crystal's structure or ground state is in some doubt; see the notes after the results.", "structure": {"cell": {"a": 10.932, "c": 8.324}, "sites": [["Cs", "6c", 0.1377, 0.8623, 0], ["Cs", "6c", 0.4674, 0.5326, 0.3028], ["Sc", "2b", "1/3", "2/3", 0.7043], ["S", "2b", "1/3", "2/3", 0.0004], ["S", "6c", 0.2108, 0.7892, 0.6073]], "relaxed_in": "r²SCAN+rVV10", "starting_structure": "a calculated one from the Alexandria database"}, "values": {"mean_charges_e": {"Cs": 0.69, "Sc": 1.77, "S": -1.44}, "charges_of_unlike_sites_e": {"Cs1": 0.63, "Cs2": 0.75}, "mean_basin_volumes_Å3": {"Cs": 42.2, "Sc": 11.6, "S": 39.5}, "electrons_outside_the_atoms_per_formula_unit": 0.17}, "ground_state": {"method": "r²SCAN+rVV10", "program": "our DFT code", "energy_above_hull_meV_per_atom": 0, "magnetic_order": "none", "kind_of_order_is_decided_in_this_method": false}, "notes_on_the_results": {"notes": ["The density has maxima away from the nuclei, whose 0.17 electrons per formula unit belong to no atom.", "The remaining notes are on the crystal's structure and ground state.", "A rougher run with a net moment of 2 μB held in the primitive cell lay 9.8 meV per atom lower, so a state with moments probably lies lower.", "The ground state's Fermi level lies about 0.5 eV above a gap of about 2.5 eV, with 2 electrons between them for every 22 atoms."]}, "run_times": {"this_property": ["Our DFT code, r²SCAN+rVV10 single point with Bader charges (22 atoms, 150 k-points): 55 s on 16 vCPUs (Intel Xeon)."]}}